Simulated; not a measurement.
{"formula": "Li3Pu2HfSe6", "space_group": "C2/m", "property": "plasma frequency and Fermi velocity", "method": {"name": "r²SCAN", "program": "The DFT code and BoltzTraP2 26.3.1", "known_error": "In our tests on 28 metals, its plasma frequencies missed the measured ones by 13% in the median and were mostly too high, most of all in the magnets Fe and FeSn, at 1.7 and 2.6 times the measured."}, "notes": ["BoltzTraP2 interpolated the bands from 4746 irreducible k-points. The sums over the Fermi surface are at 300 K, without spin–orbit coupling. The plasma frequency is Drude's, unscreened. All electrons are taken to have one mean free path λ, which isn't calculated. Correlations that make electrons heavier are left out.", "In reality an actinide's 5f bands are much changed by spin–orbit coupling and by correlation, which are left out, so these figures are only a rough guide wherever those bands reach the Fermi level.", "These are the figures of the magnetic order that is given, and can change much with that order.", "The remaining notes are on the crystal's structure and ground state.", "A partly filled 5f shell has several states in r²SCAN, and a calculation can end in one that is up to 0.1 eV per atom above the lowest, with another gap and another ranking of the magnetic orders. In our tests, r²SCAN's volumes for metals with moments on plutonium ran from 6% too small to 10% too large.", "The ground state's moments on plutonium are the spins alone, without the orbital moments that spin–orbit coupling brings. The real moments on plutonium, and their order, may be quite different, and in many such metals they vanish.", "DFT can miss strong correlation in the 5f bands of plutonium, so the real states at the Fermi level may be quite different.", "r²SCAN can give a metal moments that are too large, or that the real one lacks, and can choose the wrong order."], "caution": "The crystal's structure or ground state is in some doubt; see the notes after the results.", "structure": {"cell": {"a": 7.017, "b": 12.357, "c": 6.844, "beta": 109.54}, "sites": [["Li", "2a", 0, 0, 0], ["Li", "4g", 0, 0.3494, 0], ["Pu", "4h", 0, 0.1682, 0.5], ["Hf", "2d", 0, 0.5, 0.5], ["Se", "4i", 0.2669, 0, 0.7462], ["Se", "8j", 0.2351, 0.3468, 0.7521]], "relaxed_in": "r²SCAN", "starting_structure": "a calculated one from the Alexandria database"}, "values": {"plasma_frequency_eV": 0.77, "rms_fermi_velocity_1e5_m_per_s": 1.0, "resistivity_times_mean_free_path_1e-16_ohm_m2": 97.4, "lowest_plasma_frequency_eV": 0.38, "highest_plasma_frequency_eV": 1.11, "resistivity_times_mean_free_path_along_best_axis_1e-16_ohm_m2": 46.8, "resistivity_times_mean_free_path_along_worst_axis_1e-16_ohm_m2": 324, "spin_polarisation_of_current_percent": 100}, "ground_state": {"method": "r²SCAN", "program": "dft", "energy_above_hull_meV_per_atom": 31, "magnetic_order": "ferromagnetic", "kind_of_order_is_decided_in_this_method": false}, "notes_on_the_results": {"notes": ["The plasma frequency is 1.11 eV along a, 0.63 along b and 0.38 normal to the ab plane, with a root mean square of 0.77.", "The resistivity times λ is 46.8 × 10⁻¹⁶ Ω m² along a, 158 along b and 324 normal to the ab plane, with a harmonic mean of 97.4.", "The mean plasma frequency is 0.77 eV for the majority spin and 0.00 eV for the minority spin, which add in squares. In these sums the two spins have 0.53 and 0.00 states per eV and atom. With one relaxation time, the current's spin polarisation is 100%, in favour of the majority spin.", "The remaining notes are on the crystal's structure and ground state.", "The magnetic order is undecided, since the lowest states are too close to rank with confidence."]}, "run_times": {"this_property": ["r²SCAN single point with band energies, 19 runs (12 atoms, 384 k-points, spin-polarised): from 2.2 min (bands at 320 k-points) to 8.1 min (bands at 593 k-points) on 16 vCPUs, summing to 1.7 h.", "BoltzTraP2, band interpolation and Boltzmann transport, 4 runs (12 atoms): from 4 s (9 bands, 88 irreducible k-points) to 12 s (10 bands, 1,661 irreducible k-points) on 4 vCPUs (AMD EPYC), summing to 25 s.", "BoltzTraP2, band interpolation and Boltzmann transport (12 atoms, 10 bands, 4,746 irreducible k-points): 51 s on 32 vCPUs (Intel Xeon).", "Together these used 28 vCPU-hours."]}}